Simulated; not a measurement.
{"formula": "MgPd6In5", "space_group": "Cmmm", "property": "orbital make-up of the electronic states", "method": {"name": "r²SCAN, with Löwdin's projections of the states", "program": "our DFT code", "known_error": "In our tests on 61 crystals, our DFT code and VASP agreed within 0.05 eV on a centre and 1 point on a share nine times in ten, but another choice of orbitals often changes a share by 10 to 60% of itself, and typically moves a centre by 0.1 eV, or by 0.3 for an early metal's d and 0.7 for a metal's p."}, "notes": ["Our DFT code projects the states on free atoms' orbitals, made orthogonal by Löwdin's method, and our own script averages over energy, so counts and shares are approximate.", "A shell's centre is the mean energy of the middle 80% of its filled states, over all its element's atoms, and its marks are the means around their 10% and 90% points. Its count includes its share of the bonds, so a formally empty shell has one too.", "Energies are from the Fermi level, and states are counted down to −12 eV, or −17 for In 5s and In 5p. A shell may have gaps between its marks, so its centre is a mean and needn't be a level. Weight in a distant band can pull a mark far out, and the centre too.", "Densities of states are of both spins, and are converged to about 5%, except beside narrow peaks and in dips. Those at the Fermi level are averaged over about 0.1 eV, so beside a steep edge they take in its tail.", "The rest of the states lies in shells that aren't named, such as most elements' outer s, or in no orbital, as between the atoms. Most metals' empty p shells aren't projected on, so their neighbours' counts and shares take in part of that weight.", "These states are calculated without spin–orbit coupling, which would split In 5p."], "structure": {"cell": {"a": 4.598, "b": 13.793, "c": 6.499}, "sites": [["Mg", "2a", 0, 0, 0], ["Pd", "4l", 0, 0.5, 0.2521], ["Pd", "8n", 0, 0.1671, 0.2483], ["In", "2d", 0, 0, 0.5], ["In", "4i", 0, 0.337, 0], ["In", "4j", 0, 0.3336, 0.5]], "relaxed_in": "r²SCAN", "starting_structure": "a calculated one from the Alexandria database"}, "values": {"filled_shells": {"Pd 4d": {"electrons_per_atom": 9.4, "centre_eV": -3.29, "lower_mark_eV": -4.8, "upper_mark_eV": -2.0}, "In 5s": {"electrons_per_atom": 1.0, "centre_eV": -6.69, "lower_mark_eV": -8.9, "upper_mark_eV": -2.3}, "In 5p": {"electrons_per_atom": 2.2, "centre_eV": -3.73, "lower_mark_eV": -7.4, "upper_mark_eV": -0.6}}, "states_at_the_fermi_level_per_eV_per_atom": 0.31, "mean_states_per_eV_per_atom_in_ranges_from_the_fermi_level": {"−1.5 to 0 eV": 0.39, "−0.3 to 0 eV": 0.35, "0 to 0.3 eV": 0.3, "0 to 1.5 eV": 0.26}, "shares_at_the_fermi_level_percent": {"In 5p": 45, "Pd 4d": 32, "In 5s": 10, "the rest": 13}, "states_at_the_fermi_level_per_eV_per_atom_of_its_element": {"Pd 4d": 0.2, "In 5s": 0.071, "In 5p": 0.34}}, "ground_state": {"method": "r²SCAN", "program": "our DFT code", "energy_above_hull_meV_per_atom": 1, "magnetic_order": "none"}, "notes_on_the_results": {"notes": ["Within 1.5 eV of the Fermi level the density of states, per eV and atom and averaged over about 0.1 eV, is highest (0.61) at −1.00 eV. It stays above half of that from −1.23 to +0.08 eV. Within 1.5 eV of the Fermi level it is lowest (0.18) at the lower end of that range.", "The remaining notes are on the crystal's structure and ground state.", "The crystal's relaxation began in space group P2/m with 12 atoms in the primitive cell, and ended within 0.03 Å of the higher symmetry of space group Cmmm."]}, "run_times": {"this_property": ["Our DFT code, r²SCAN single point with density of states (12 atoms, 240 k-points, 1,500-point k-mesh for the density of states): 53 s on 16 vCPUs (AMD EPYC)."]}}